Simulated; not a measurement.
{"property": "XPS core-level shifts at a defect", "host": "bulk 2H-MoS₂", "formula": "MoS2", "space_group": "P6_3/mmc", "defect": "C on a site of S", "symbol": "C_S(0)", "charge": 0, "series": ["Core-level shifts of the host's atoms around a guest on a site of S in bulk 2H-MoS₂"], "method": "Every value is calculated by DFT, and not measured, in the plane-wave PAW program VASP 6.6.1. The cell has 120 sites, on the measured lattice (Physical Review B 65, 0921051, 2002), with one mean-value k-point, a cutoff of 410 eV and the PAW files C, Mo_sv and S_GW. The start is the lowest state of this charge in an earlier search of many sites, shapes and spins, in r²SCAN and HSE06. Its relaxation is in the meta-GGA r²SCAN, as a closed shell. That state's bonds, charges and core levels are used to choose at most three atoms, within 5.5 Å of the defect. On that structure, r²SCAN, the screened hybrid HSE06 and the GGA PBEsol give each one's binding energy as the difference of two total energies (ΔSCF), without and with a whole core hole. Its electron leaves the cell, the valence electrons relax, and the atoms and the other core electrons are held. The hole has no spin, and there is no spin–orbit coupling. Such an energy holds a constant of the PAW file, so only its shift is given, from a reference in the same supercell. Our own code aligns each cell with the perfect one by its far atoms' core levels, and takes out the potential of a charged defect's images, as Kumagai and Oba's point charges (Phys. Rev. B 89, 195205) in the crystal's calculated static permittivity. Bader charges are from critic2, with the smooth valence density summed in the whole density's basins, so they can differ from all-electron ones. The warm-ups start from neutral atoms' density, which in a charged cell draws a harmless warning from VASP's mixer (BRMIX).", "definitions": "A positive shift is to a higher binding energy. It's that between two peaks of one sample, with one Fermi level, in the limit of few defects. A defect that moves the Fermi level also moves all the peaks together, which isn't counted. A charged defect's own potential is counted, with no screening by free carriers or by a nearby defect of the other sign. The initial-state part is from the Kohn–Sham core level in the ground state, and the screening part is the rest, which is negative where the electrons screen the hole better than at the reference. The final state is the one that an SCF with a closed shell reached, and there are no satellites, widths or intensities. Few atoms lie beside a dilute defect, so a shift doesn't show that its peak could be seen. A small v is a vacancy.", "lab_check": "This method missed its lab check, whose mark was a mean miss of 25%. On 36 shifts of a host's atom with one or two known bonds changed, r²SCAN's mean miss was 0.63 eV, or 56% of the measured shifts' mean size (59% in HSE06 and 52% in PBEsol). Of the 34 that were measured at 0.3 eV or more, it gave 33 the right sign and 1 almost no shift, but it gave the smaller shift of Si–H in silicon the wrong sign. All are lines of O, C, Si, Ge or As, so no metal's line was checked, and none was measured at a lone defect in a bulk crystal. They are of the same bond at a surface, at an interface or in a film, where its strain, screening and charge differ. Our shift was too large in 13 of the 14 where our defect was charged (mostly O–H), and too small in 15 of the 22 where it was neutral. On 6 shifts between two forms of a guest, mostly in heavily doped or implanted samples, r²SCAN's mean miss was 2.55 eV (89%), with every sign right. Most of that miss is from two shifts in SiO₂ between forms of opposite charge, which it made about 2.5 times too large.", "known_error": "In our tests in r²SCAN, a cell about twice as large moved 35 shifts at 16 charged defects by a mean 0.02 eV (1.5% of their mean size) and at most 0.08, and 12 shifts at 6 neutral ones by a mean 0.04 eV (6%) and at most 0.15, at a deep defect in silicon. A cutoff of 600 eV with harder PAW files for the light elements moved 20 shifts by a mean 0.01 eV (0.7%). Like atoms' core levels in the perfect cells differ by up to 0.04 eV, and mostly by under 0.01, so a shift of under 0.1 eV means little. Searching 61 defects again, with three times the random moves, found a lower state at 7 of their 183 stable charges (4%).", "notes": ["In our test on one pair of gas molecules, the frozen core of this PAW file for Mo made the Mo 3d shift 7% larger than all-electron ΔSCF's in PySCF.", "In our tests on a few gas molecules, the frozen core of this PAW file for S made S 2p shifts about 6% larger than all-electron ΔSCF's in PySCF."], "lines": [{"line": "C 1s", "atom": "C1", "which": "the defect's own C", "neighbours_in_r²SCAN": "3 Mo at 2.01 to 2.02 Å and 1 S at 2.54 Å", "Bader_charge_in_r²SCAN_e": -0.85, "against": "the line of C_S(-2) in the same crystal", "no_value": {"r²SCAN": "With the core hole, the far atoms feel about half of the usual charge or less, by a rough test of ours. So unless a filled defect level is only polarised, the valence band may have given the defect much of an electron, leaving a hole spread over the cell, whose energy this cell can't give."}}, {"line": "Mo 3d", "atom": "Mo4", "which": "the Mo whose bonds the defect changes most, or one of several such, which is on or near a site of its own, 2.0 Å from the nearest part of the defect", "neighbours_in_r²SCAN": "1 C at 2.02 Å and 5 S at 2.41 to 2.44 Å", "Bader_charge_in_r²SCAN_e": 1.32, "against": "the line of Mo in the perfect crystal", "shift_eV": {"r²SCAN": -0.16, "HSE06": -0.15, "PBEsol": -0.16}, "agreement_between_methods": "The three methods agree on the sign. They span 0.01 eV, or 6% of their mean size.", "parts_in_r²SCAN_eV": {"initial_state": -0.19, "screening": 0.03}, "alignment_and_images_included_in_r²SCAN_eV": -0.06, "reference_sites_in_r²SCAN": [{"neighbours": "6 S at 2.40 Å", "Bader_charge_e": 1.26}]}, {"line": "S 2p", "atom": "S5", "which": "of the S at and around the defect, the one with the largest initial-state shift, which is on or near a site of its own, 2.5 Å from the nearest part of the defect", "neighbours_in_r²SCAN": "3 Mo at 2.44 Å and 1 C at 2.54 Å", "Bader_charge_in_r²SCAN_e": -0.57, "against": "the line of S in the perfect crystal", "shift_eV": {"r²SCAN": -0.1, "HSE06": -0.05, "PBEsol": -0.08}, "agreement_between_methods": "The three methods agree that it's within 0.1 eV of zero. They span 0.05 eV.", "parts_in_r²SCAN_eV": {"initial_state": 0.07, "screening": -0.17}, "alignment_and_images_included_in_r²SCAN_eV": -0.06, "reference_sites_in_r²SCAN": [{"neighbours": "3 Mo at 2.40 Å", "Bader_charge_e": -0.63}]}], "structure_in_r²SCAN": {"shape": "One C lies 0.69 Å from a 3-fold site of S, with 3 Mo at 2.01 to 2.02 Å and 1 S at 2.54 Å.", "largest_force_eV_per_Å": 0.03, "triplet_above_the_closed_shell_at_this_structure_and_k_point_eV": 0.57, "nearest_and_most_shifted_atoms": {"columns": "atom, x, y and z (Å from the defect's middle), Bader charge (e), and initial-state shift (eV; C 1s, Mo 3d and S 2p) from its own site in the perfect crystal, or for one of the defect's own atoms from its reference", "rows": ["C1 0.000 0.000 0.000 -0.85 +2.02", "Mo2 -1.561 -0.901 -0.900 +1.32 -0.18", "Mo3 1.561 -0.901 -0.901 +1.32 -0.18", "Mo4 0.000 1.803 -0.902 +1.32 -0.19", "S5 0.000 -0.001 -2.539 -0.57 +0.07", "S6 1.562 -2.714 0.687 -0.63 -0.03", "S7 1.570 2.711 0.686 -0.63 -0.03", "S8 3.133 0.006 0.687 -0.63 -0.04", "S9 -3.132 0.006 0.687 -0.63 -0.04", "S10 -1.569 2.711 0.686 -0.63 -0.04", "S11 -1.562 -2.715 0.688 -0.63 -0.03", "Mo12 3.177 1.835 -0.856 +1.26 -0.05", "Mo13 -3.177 1.836 -0.856 +1.26 -0.05", "Mo14 0.000 -3.670 -0.855 +1.26 -0.04", "S15 -3.190 0.012 -2.418 -0.64 -0.06", "S16 -1.586 -2.770 -2.418 -0.64 -0.05", "S17 1.585 -2.770 -2.419 -0.64 -0.06", "S18 3.191 0.011 -2.419 -0.64 -0.06", "S19 1.605 2.757 -2.421 -0.64 -0.06", "S20 -1.605 2.758 -2.420 -0.64 -0.06"]}, "references": {"C_S(-2)": "One C lies 0.51 Å from a 3-fold site of S, with 3 Mo at 2.02 to 2.03 Å."}, "primitive_cell_Å": ["3.1690 0.0000 0.0000", "-1.5845 2.7444 0.0000", "0.0000 0.0000 12.3240"], "supercell_matrix": [[4, 0, 0], [0, -1, -1], [3, 5, 0]], "nearest_image_Å": 12.7}, "run_times": ["r²SCAN relaxation in VASP, with core levels and a triplet's single point, 2 runs (120 atoms): 680 to 871 s each on 16 vCPUs (AMD EPYC).", "r²SCAN relaxation of the perfect cell in VASP, with core levels (120 atoms): 295 s on 16 vCPUs (AMD EPYC).", "r²SCAN single point in VASP, and its Bader charges in critic2, 3 runs (120 atoms): 205 to 639 s each on 16 vCPUs (AMD EPYC, Intel Xeon).", "r²SCAN single points without a core hole and with each, in VASP, from a semilocal warm-up, 4 runs (120 atoms): 483 to 1,328 s each on 16 vCPUs (AMD EPYC, Intel Xeon).", "HSE06 single point without a core hole, in VASP, from a semilocal warm-up, 2 runs (120 atoms): 1,136 to 1,352 s each on 16 vCPUs (AMD EPYC).", "HSE06 single point with a core hole, in VASP, from a semilocal warm-up, 4 runs (120 atoms): 1,274 to 1,844 s each on 16 vCPUs (AMD EPYC, Intel Xeon).", "PBEsol single points without a core hole and with each, in VASP, from a semilocal warm-up, 3 runs (120 atoms): 191 to 511 s each on 16 vCPUs (AMD EPYC).", "PBEsol single point without a core hole, in VASP, from a semilocal warm-up (120 atoms): 118 s on 16 vCPUs (AMD EPYC)."]}